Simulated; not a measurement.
{"formula": "Sr4Al6CrO16", "space_group": "I-4m2", "property": "Seebeck coefficient against doping and temperature", "of": {"carriers": "electrons"}, "method": {"name": "Boltzmann equation at a constant relaxation time, on HSE06's bands with spin–orbit coupling, as our own script fitted them to its levels and r²SCAN's", "program": "The DFT code and BoltzTraP2 26.3.1", "known_error": "In our only tests with gaps over 1 eV in r²SCAN, on three oxides and TiCoSb, whose gaps reach 2.2 eV, it fell short of all 14 measured coefficients, typically by a third."}, "notes": ["BoltzTraP2 interpolated the bands from 34 k-points that symmetry leaves distinct, and misses further points near the edges by about 1 meV.", "Each mass is that of one parabolic band with as many electrons and the same conductivity or Seebeck coefficient.", "The values without an axis are for grains of all orientations side by side.", "While one sign of carrier conducts, the coefficient depends on how the relaxation time changes with energy, and not on its length. The second set of values has scattering in proportion to the density of states, which in doped crystals missed measurements by more, nearly always falling short, and sometimes had the wrong sign.", "The highest power factor is sought among the dopings of 10¹⁷ to 10²¹ per cm³ that give the coefficient the carriers' own sign, and leave the Fermi level within 0.5 eV of the gap.", "Doping only moves the Fermi level in the static crystal's bands, which is crude at 10²¹ per cm³. Phonon drag and polarons are left out, and whether the crystal can be so doped or so heated isn't calculated.", "The remaining notes are on the crystal's structure and ground state.", "In a chromate or an alkali metal's vanadate, the gap in r²SCAN can be too wide, as four were by 15 to 23% in our tests."], "caution": "Some of these results are doubtful; see the notes after them.", "values": {"net_doping_per_cm3": [1e+18, 1e+19, 1e+20, 1e+21], "seebeck_coefficient_microvolt_per_K": {"300 K": [-678, -479, -283, -96], "600 K": [-724, -526, -327, -121], "900 K": [-741, -542, -343, -135]}, "seebeck_coefficient_with_scattering_by_density_of_states_microvolt_per_K": {"300 K": [-616, -419, -224, -63], "600 K": [-703, -505, -307, -114], "900 K": [-734, -536, -337, -135]}, "seebeck_coefficient_by_axis_microvolt_per_K": {"a": {"300 K": [-681, -483, -287, -101], "600 K": [-728, -530, -331, -125], "900 K": [-744, -545, -346, -138]}, "c": {"300 K": [-671, -473, -276, -86], "600 K": [-718, -520, -321, -114], "900 K": [-736, -538, -338, -130]}}, "conductivity_over_relaxation_time_1e18_per_ohm_m_s": {"300 K": [0.0034, 0.034, 0.32, 2.3], "600 K": [0.0017, 0.017, 0.17, 1.3], "900 K": [0.0011, 0.011, 0.11, 0.87]}, "conductivity_over_relaxation_time_by_axis_1e18_per_ohm_m_s": {"a": {"300 K": [0.0032, 0.032, 0.3, 2.2], "600 K": [0.0017, 0.017, 0.16, 1.3], "900 K": [0.0011, 0.011, 0.11, 0.87]}, "c": {"300 K": [0.0038, 0.038, 0.36, 2.4], "600 K": [0.0019, 0.018, 0.18, 1.4], "900 K": [0.0011, 0.011, 0.11, 0.89]}}, "fermi_level_above_the_conduction_band_bottom_eV": {"300 K": [-0.15, -0.09, -0.03, 0.05], "600 K": [-0.36, -0.24, -0.12, 0.01], "900 K": [-0.58, -0.41, -0.23, -0.03]}, "conductivity_mass_in_electron_masses": {"300 K": [8.3, 8.3, 8.7, 12], "600 K": [16, 16, 17, 21], "900 K": [26, 26, 26, 32]}, "seebeck_mass_in_electron_masses": {"300 K": [4.2, 4.2, 4.1, 3.4], "600 K": [3.0, 3.0, 2.9, 2.3], "900 K": [2.3, 2.3, 2.2, 1.8]}, "highest_power_factor_over_relaxation_time_1e10_W_per_m_K2_s": {"300 K": 3.3, "600 K": 2.6, "900 K": 2.0}, "doping_at_that_power_factor_per_cm3": {"300 K": 3e+20, "600 K": 4e+20, "900 K": 5e+20}, "seebeck_coefficient_at_that_power_factor_microvolt_per_K": {"300 K": -185, "600 K": -199, "900 K": -204}, "gap_of_these_bands_eV": 4.07}, "structure": {"cell": {"a": 9.402, "c": 9.552}, "sites": [["Sr", "8g", 0.2435, 0.2435, 0], ["Al", "2a", 0, 0, 0], ["Al", "2b", 0, 0, 0.5], ["Al", "8i", 0.2485, 0, 0.2532], ["Cr", "2c", 0, 0.5, 0.25], ["O", "8h", 0.3388, 0.8388, 0.25], ["O", "8i", 0.1553, 0, 0.0966], ["O", "8i", 0.1635, 0, 0.4145], ["O", "8i", 0.3572, 0, 0.8507]], "relaxed_in": "r²SCAN", "starting_structure": "a calculated one from the Materials Project"}, "ground_state": {"method": "r²SCAN", "program": "dft", "energy_above_hull_meV_per_atom": 8, "magnetic_order": "none"}, "notes_on_the_results": {"notes": ["The electrons are so heavy that they may hop rather than move in bands, which the calculation assumes.", "The bands are r²SCAN's, corrected by a fit to HSE06's own levels at 29 k-points. Near the edges the fit misses a point that is left out of it by about 4 meV, on average.", "The bands have a gap of 4.07 eV, against a gap of 2.81 eV in r²SCAN with spin–orbit coupling.", "Within 0.3 eV of their bottom, the conduction bands have minima at Γ (one valley) and at Γ (one valley, 0.21 eV higher).", "The remaining notes are on the crystal's structure and ground state.", "The crystal lies 8 meV per atom above another structure of this formula, in space group Pna2_1."]}, "run_times": {"this_property": ["r²SCAN+SOC single point with band energies, 4 runs (27 atoms, 3×3×3 k-mesh): from 15 s (bands at 4 k-points) to 50 s (bands at 18 k-points) on 16 vCPUs, summing to 2.4 min.", "Gaussian-process model of a hybrid's correction to the bands, 3 runs: 1 to 2 s each on 4 vCPUs (AMD EPYC), summing to 5 s.", "HSE06+SOC single point with band energies, 2 runs (27 atoms, 2×2×2 k-mesh, light settings): 2.0 min (bands at 7 k-points) and 3.7 min (bands at 18 k-points) on 32 vCPUs (Intel Xeon).", "BoltzTraP2, band interpolation and Boltzmann transport (27 atoms, 36 bands, 34 irreducible k-points): 10 s on 4 vCPUs (AMD EPYC).", "BoltzTraP2, band interpolation and search for valleys (27 atoms, 36 bands, 34 irreducible k-points): 3 s on 4 vCPUs (AMD EPYC).", "Together these used 3.7 vCPU-hours."]}}